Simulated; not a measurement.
{"formula": "Yb2Ru3Ga10", "space_group": "P4/mbm", "property": "electric field gradients and quadrupole couplings", "method": {"name": "r²SCAN", "program": "dft", "known_error": "In our tests on 74 crystals, none a known magnet or with a U, 83 quadrupole couplings lay typically 10% from the measured ones, but small ones can be far off, and in four salts with nearly degenerate d orbitals Fe's Mössbauer splittings were mostly 1.6 to 3 times too large."}, "notes": ["The gradients are for atoms at rest. Vzz is the tensor's principal value of largest size. A coupling is the size of eQVzz/h, for the isotope's tabulated quadrupole moment Q (Stone, IAEA, INDC(NDS)-0833, 2021). A site's number counts its element's sites in the structure's order.", "Spin–orbit coupling is left out, which can move the gradients at and beside Yb. In our tests it moved some heavy elements' by next to nothing, and Bi's in Bi₂Se₃ by over half.", "The gradients are those of the magnetic state, whose order, uneven filling of the orbitals or slight distortion can give a site a gradient or an asymmetry that the structure's symmetry forbids. Where it makes a site's atoms differ, the largest is given. An NQR line leaves out the hyperfine field of that order, which would split it.", "The remaining notes are on the crystal's structure and ground state.", "r²SCAN binds trivalent Yb too weakly, by about 0.6 eV for each Yb atom beyond its usual error, and divalent YbCl₂ by 0.4, in our tests against measurement. It also puts Yb's filled 4f levels too high, which narrows the gap of a compound of divalent Yb or closes it."], "caution": "Some of these results are doubtful; see the notes after them.", "structure": {"cell": {"a": 8.807, "c": 6.37}, "sites": [["Yb", "4g", 0.1834, 0.6834, 0], ["Ru", "2a", 0, 0, 0], ["Ru", "4h", 0.1799, 0.6799, 0.5], ["Ga", "4f", 0, 0.5, 0.2883], ["Ga", "16l", 0.0599, 0.2063, 0.2927]], "relaxed_in": "r²SCAN", "starting_structure": "a measured one from the Crystallography Open Database"}, "values": {"sites": {"Yb": {"Vzz_1e21_V_per_m2": null}, "Ru1": {"Vzz_1e21_V_per_m2": 1.77, "asymmetry": 0.0, "isotope": "101Ru", "quadrupole_coupling_size_MHz": 19.7, "highest_NQR_line_MHz": 5.92}, "Ru2": {"Vzz_1e21_V_per_m2": -1.76, "asymmetry": 0.44, "isotope": "101Ru", "quadrupole_coupling_size_MHz": 19.5, "highest_NQR_line_MHz": 5.66}, "Ga1": {"Vzz_1e21_V_per_m2": -8.05, "asymmetry": 0.33, "Vzz_axis": "at right angles to c", "isotope": "69Ga", "quadrupole_coupling_size_MHz": 33.3, "highest_NQR_line_MHz": 17.0}, "Ga2": {"Vzz_1e21_V_per_m2": 8.89, "asymmetry": 0.06, "Vzz_axis": "at 41° to its shortest bond (to Ga)", "isotope": "69Ga", "quadrupole_coupling_size_MHz": 36.8, "highest_NQR_line_MHz": 18.4}}}, "ground_state": {"method": "r²SCAN", "program": "dft", "energy_above_hull_meV_per_atom": 14, "magnetic_order": "antiferromagnetic", "kind_of_order_is_decided_in_this_method": false}, "notes_on_the_results": {"notes": ["In 10²¹ V/m², Vzz comes out as −13.2 (asymmetry 0.29) at Yb. That isn't given as a value, since the f shell may be partly filled, and this calculation can't be relied on for which of its orbitals are filled.", "By Löwdin's projections, Ga1's p orbital along the axis of Vzz holds 0.79 electrons, and the two across it 0.64 each on average; Ga2's p orbital along the axis of Vzz holds 0.59 electrons, and the two across it 0.75 each on average. These counts move charge from anions to cations, so they compare only between sites with like neighbours, and to about 0.03 electron. In our tests an imbalance of under 0.2 electron followed the gradient poorly.", "At Ru1 and Ru2, a coarser mesh of k-points may change the gradient by up to a quarter, or by 0.04 × 10²¹ V/m² where it is small.", "The remaining notes are on the crystal's structure and ground state.", "The magnetic order is undecided, since the lowest states are too close to rank with confidence. DFT often gives a metal weak moments that the real one lacks, so this one's may not be real.", "Spin–orbit coupling takes the ground state's density of states at the Fermi level from 0.71 to 1.00 per eV per atom. So large a change may come from a sharp peak, and is then unreliable."]}, "run_times": {"this_property": ["r²SCAN single point with electric field gradients, 2 runs (60 atoms, spin-polarised): 5.1 min (100 k-points) and 10 min (64 k-points) on 16 vCPUs (Intel Xeon).", "r²SCAN single point (60 atoms, 100 k-points, spin-polarised): 10 min on 16 vCPUs (Intel Xeon).", "Together these used 6.8 vCPU-hours."]}}